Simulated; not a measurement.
{"material": "amorphous SiO₂/largely crystalline HfO₂ with an oxide layer of 75% Dy and 25% Tl", "family": "dipole layers between amorphous silica and largely crystalline hafnia", "design": {"dopant": "Tl", "codopant": "Dy", "share": 75}, "added_cations_1e14_per_cm2": {"Dy": 5.44, "Tl": 1.81}, "method": "Learned potentials made this structure. NEP89 quenched the two films, and PET-MAD relaxed them, and then, with every mass set to 25 u, melted the middle of the stack at 5000 K, held it at 3200 K for 4.5 ps, cooled it to 1400 K in 9 ps and then to 100 K, and relaxed it. r²SCAN in our DFT code at 500 eV (PAW, Γ point, dipole correction) then relaxed it for up to 12 steps, towards 0.12 eV/Å. Atoms tagged 0 stayed where the potentials put them, and those tagged 2 moved as one body. The undoped stacks' and crystalline oxides' values were calculated beforehand in our DFT code, with the same PAW files. A threshold shift is the vacuum step of a blank, which is the same stack with a layer of HfO₂, less this stack's. The learned potential is poor for open 4f shells, so it melted Y in place of Dy, and only the DFT relaxation tells the two apart. There Dy is trivalent, with its 4f electrons held in the core, so their levels are left out of the gap.", "check_against_measurements": "This method missed its check: for six elements, differences between mean shifts were 0.32 V off, where 0.25 was allowed and predicting no change gives 0.44. That supports a large change's direction, and not its size. The other quantities are unchecked. Measured with Dy alone, in other stacks: about −0.25 V from a 1 nm cap, of which an unknown share reached the interface (Van Elshocht et al., Journal of Vacuum Science and Technology B 27, 209, 2009). No measured shift was compared for Tl.", "limits": "There is no silicon channel, gate metal or fixed charge, and the layer was put at the interface by hand. The potentials have no explicit long-range electrostatics. PET-MAD's energies favour large dipoles more than r²SCAN's do, so it probably exaggerates differences between layers. The slab's free faces can set its gap. The melt's height is fixed by an assumed volume for each oxide, which the added thickness mostly repeats.", "note": "This is one small glass. Its step scatters from glass to glass by 0.6 to 1.2 V, depending on the layer, so only the mean of many is a prediction. A state's shares are as our DFT code divides it among the atoms, and another division would give other shares.", "caution": "Some of these results are doubtful; see the notes after them.", "zero_of_the_shifts": "The blank only adds HfO₂ to HfO₂, which should shift nothing, yet its vacuum step lies 0.26 ± 0.05 V from that of the stack with no layer, for an unknown cause. So the zero of these shifts is unsure by about that much, and those from the blank were mostly more negative than the measured ones.", "threshold_shift_of_all_cells_V": {"mean": -0.504, "standard_error": 0.078, "cells": 124, "mean_from_the_stack_with_no_layer": -0.222}, "r2SCAN": {"vacuum_step_hafnia_less_silica_eV": -3.477, "slab_gap_eV": 0.553, "highest_filled_state_shares": {"O": 0.94, "Si": 0.06, "Hf": 0.0, "Tl": 0.0, "Dy": 0.0}, "lowest_empty_state_shares": {"O": 0.39, "Si": 0.0, "Hf": 0.61, "Tl": 0.0, "Dy": 0.0}, "threshold_shift_V": 2.016, "largest_force_left_eV_per_angstrom": 0.082, "dopants": {"Dy": {"effective_coordination_number": 4.66, "oxygen_bond_angstrom": 2.222, "share_of_its_oxygens_on_Si": 0.38, "share_of_its_oxygens_on_Hf": 0.58}, "Tl": {"effective_coordination_number": 5.92, "oxygen_bond_angstrom": 2.869, "share_of_its_oxygens_on_Si": 1.0, "share_of_its_oxygens_on_Hf": 0.14}}, "Si_O_Si_bridges": 42, "oxygens_on_one_Si": 12, "O_O_bonds": 0}, "structure_from_the_learned_potentials": {"cell_angstrom": [10.5, 10.5, 29.0], "elements": "O Si O O O O O O O O O O O Si Si Si O O Si Si O O O O Si Si O Si Si O Si O Si O O O O Si O Si Si O O O Si O O O O O Si O O O O O O O Si O Si O Si O O Si Si Si Si O O O Hf O O Hf Hf O O O O O O O O O O O O Hf O O O Hf O Hf O O O O O O Hf O Hf O O Hf Hf Hf O O Hf O O O Hf Hf O O O O Hf O Hf Hf O Hf O Hf O Hf O O Hf Hf O O O Hf O O O Hf O O O O Tl Tl Dy O Dy O O Dy Dy O O Dy Dy O", "tags": "011001110001000011001101111100011001001110000010100101100001111000110011111211222221112122211112112122211122112122221122112121221122211222111212111111111111111111", "positions_angstrom": [[9.02, 7.674, 5.94], [8.935, 8.389, 11.905], [10.445, 8.988, 11.758], [6.569, 7.898, 8.55], [5.704, 0.952, 7.591], [1.793, 6.331, 18.103], [4.54, 7.244, 12.98], [2.332, 4.83, 9.562], [7.184, 9.766, 6.002], [5.627, 4.313, 5.374], [6.888, 3.154, 7.258], [2.577, 2.317, 13.508], [9.786, 10.264, 5.899], [10.114, 6.482, 6.278], [3.222, 9.884, 6.22], [6.782, 3.162, 5.63], [5.902, 4.236, 14.989], [2.596, 8.838, 12.185], [4.653, 4.762, 6.639], [9.652, 3.538, 5.914], [5.61, 5.566, 10.133], [1.708, 9.655, 9.861], [3.261, 10.345, 7.772], [5.712, 2.894, 9.636], [7.513, 4.036, 15.236], [2.407, 6.487, 9.702], [2.64, 1.638, 9.648], [1.382, 9.668, 11.428], [9.175, 4.836, 8.536], [6.327, 1.685, 5.14], [5.993, 0.391, 6.068], [7.12, 10.124, 9.917], [1.335, 1.209, 13.63], [0.166, 2.249, 5.773], [3.303, 5.57, 6.215], [3.608, 7.238, 10.436], [5.41, 5.811, 7.605], [2.508, 6.942, 6.632], [5.194, 9.135, 11.361], [5.486, 4.051, 10.794], [7.759, 8.81, 9.228], [2.224, 7.022, 8.224], [3.272, 8.268, 6.139], [9.987, 6.098, 7.87], [8.67, 9.215, 6.43], [1.891, 0.118, 5.598], [8.484, 7.92, 10.391], [4.352, 3.371, 7.476], [6.133, 0.996, 11.997], [10.084, 5.055, 5.468], [0.534, 0.724, 6.302], [10.012, 4.406, 9.903], [1.067, 7.062, 5.92], [1.702, 0.068, 14.758], [6.574, 3.806, 11.942], [8.748, 9.251, 8.052], [8.274, 3.358, 5.058], [9.363, 3.619, 7.497], [5.638, 2.512, 8.065], [4.087, 3.704, 11.717], [6.51, 10.075, 11.437], [1.287, 0.609, 12.132], [0.984, 4.774, 10.499], [4.597, 10.316, 5.5], [0.81, 0.624, 7.932], [6.348, 6.304, 8.805], [2.743, 3.732, 12.678], [4.02, 8.11, 11.753], [2.168, 0.381, 8.821], [7.698, 5.417, 8.8], [9.003, 7.31, 13.08], [1.074, 6.438, 10.728], [2.001, 4.941, 19.683], [0.241, 6.177, 20.034], [7.294, 9.289, 20.157], [1.996, 0.84, 23.509], [2.046, 10.147, 19.866], [9.094, 3.956, 18.31], [3.745, 7.239, 23.941], [3.744, 10.046, 23.881], [7.243, 10.048, 23.889], [7.246, 1.989, 23.94], [3.745, 4.796, 23.887], [1.877, 3.41, 18.234], [6.953, 6.356, 19.598], [5.486, 8.958, 18.25], [8.985, 4.843, 21.933], [5.554, 3.932, 18.144], [8.994, 7.564, 22.125], [8.994, 0.842, 23.511], [5.494, 10.091, 21.928], [6.826, 0.659, 14.899], [9.367, 9.879, 15.187], [5.32, 10.224, 19.801], [0.282, 8.884, 20.266], [1.995, 6.091, 23.514], [4.244, 7.676, 16.021], [8.988, 6.648, 18.22], [8.984, 10.092, 21.927], [7.155, 8.152, 16.428], [7.243, 4.798, 23.895], [5.494, 4.842, 21.932], [5.496, 0.841, 23.513], [7.262, 3.788, 20.259], [5.392, 4.992, 19.858], [3.693, 8.89, 20.25], [3.745, 1.987, 23.939], [0.246, 3.427, 22.413], [8.726, 1.334, 15.164], [0.048, 2.538, 18.508], [1.993, 4.838, 21.931], [9.146, 9.193, 18.244], [3.747, 8.676, 22.41], [1.996, 2.312, 22.122], [5.495, 7.564, 22.128], [1.992, 10.087, 21.926], [0.256, 7.581, 18.462], [8.952, 5.246, 19.81], [0.243, 10.046, 23.879], [0.246, 7.239, 23.939], [6.006, 1.29, 18.785], [0.233, 3.67, 20.283], [0.246, 8.676, 22.409], [1.322, 3.982, 11.87], [7.245, 3.432, 22.416], [9.206, 10.31, 19.87], [7.246, 7.24, 23.942], [3.746, 3.428, 22.413], [3.571, 0.87, 19.602], [0.544, 9.958, 16.22], [0.247, 1.987, 23.938], [8.994, 6.093, 23.516], [5.497, 2.314, 22.127], [10.274, 1.294, 16.827], [7.422, 7.997, 18.379], [5.496, 6.092, 23.517], [8.995, 2.316, 22.125], [0.244, 4.797, 23.884], [8.666, 1.519, 19.103], [7.271, 2.802, 18.417], [3.73, 3.715, 20.282], [1.995, 7.561, 22.124], [4.21, 0.822, 16.563], [7.245, 8.681, 22.413], [8.286, 5.391, 15.446], [3.849, 6.147, 19.521], [2.97, 4.859, 13.804], [0.52, 0.93, 19.671], [8.669, 2.354, 11.451], [1.199, 6.869, 13.457], [8.86, 7.478, 15.244], [7.77, 9.479, 12.324], [3.953, 2.312, 18.01], [7.748, 2.848, 16.432], [0.231, 7.934, 16.369], [4.576, 6.016, 14.637], [5.464, 9.738, 15.966], [10.37, 1.789, 14.009], [7.971, 2.98, 14.04], [5.822, 2.395, 13.488], [3.522, 7.708, 18.022], [1.749, 9.239, 18.047]]}, "structure_after_r2SCAN": {"cell_angstrom": [10.5, 10.5, 29.0], "elements": "O Si O O O O O O O O O O O Si Si Si O O Si Si O O O O Si Si O Si Si O Si O Si O O O O Si O Si Si O O O Si O O O O O Si O O O O O O O Si O Si O Si O O Si Si Si Si O O O Hf O O Hf Hf O O O O O O O O O O O O Hf O O O Hf O Hf O O O O O O Hf O Hf O O Hf Hf Hf O O Hf O O O Hf Hf O O O O Hf O Hf Hf O Hf O Hf O Hf O O Hf Hf O O O Hf O O O Hf O O O O Tl Tl Dy O Dy O O Dy Dy O O Dy Dy O", "tags": "011001110001000011001101111100011001001110000010100101100001111000110011111211222221112122211112112122211122112122221122112121221122211222111212111111111111111111", "positions_angstrom": [[9.02, 7.674, 5.94], [8.903, 8.424, 11.891], [10.405, 9.041, 11.769], [6.569, 7.898, 8.55], [5.704, 0.952, 7.591], [1.833, 6.613, 18.046], [4.537, 7.366, 12.961], [2.382, 4.861, 9.575], [7.184, 9.766, 6.002], [5.627, 4.313, 5.374], [6.888, 3.154, 7.258], [2.623, 2.354, 13.444], [9.786, 10.264, 5.899], [10.114, 6.482, 6.278], [3.222, 9.884, 6.22], [6.782, 3.162, 5.63], [5.944, 4.434, 14.907], [2.55, 8.909, 12.171], [4.653, 4.762, 6.639], [9.652, 3.538, 5.914], [5.604, 5.618, 10.137], [1.637, 9.604, 9.814], [3.261, 10.345, 7.772], [5.741, 2.922, 9.626], [7.548, 4.248, 15.165], [2.407, 6.522, 9.702], [2.643, 1.557, 9.717], [1.339, 9.72, 11.372], [9.175, 4.836, 8.536], [6.327, 1.685, 5.14], [5.993, 0.391, 6.068], [7.129, 10.142, 9.908], [1.347, 1.299, 13.542], [0.166, 2.249, 5.773], [3.303, 5.57, 6.215], [3.592, 7.281, 10.452], [5.41, 5.811, 7.605], [2.508, 6.942, 6.632], [5.129, 9.256, 11.33], [5.536, 4.094, 10.751], [7.752, 8.816, 9.217], [2.224, 7.022, 8.224], [3.272, 8.268, 6.139], [9.987, 6.098, 7.87], [8.67, 9.215, 6.43], [1.891, 0.118, 5.598], [8.468, 7.928, 10.39], [4.352, 3.371, 7.476], [6.194, 1.06, 11.993], [10.084, 5.055, 5.468], [0.534, 0.724, 6.302], [10.039, 4.399, 9.894], [1.067, 7.062, 5.92], [1.73, 0.184, 14.696], [6.682, 3.871, 11.845], [8.748, 9.251, 8.052], [8.274, 3.358, 5.058], [9.363, 3.619, 7.497], [5.638, 2.512, 8.065], [4.181, 3.752, 11.744], [6.49, 10.126, 11.411], [1.221, 0.662, 12.077], [1.016, 4.781, 10.474], [4.597, 10.316, 5.5], [0.81, 0.624, 7.932], [6.348, 6.304, 8.805], [2.802, 3.782, 12.654], [3.978, 8.211, 11.727], [2.168, 0.381, 8.821], [7.698, 5.417, 8.8], [8.989, 7.365, 13.089], [1.058, 6.45, 10.71], [2.034, 5.232, 19.599], [0.278, 6.475, 19.972], [7.323, 9.603, 20.1], [2.025, 1.189, 23.437], [2.074, 10.458, 19.79], [9.13, 4.264, 18.231], [3.774, 7.588, 23.869], [3.774, 10.395, 23.81], [7.273, 10.396, 23.817], [7.276, 2.338, 23.868], [3.774, 5.145, 23.815], [1.917, 3.687, 18.181], [6.971, 6.659, 19.525], [5.53, 9.264, 18.182], [9.014, 5.192, 21.861], [5.58, 4.231, 18.068], [9.023, 7.913, 22.054], [9.024, 1.191, 23.44], [5.523, 10.44, 21.856], [6.84, 0.902, 14.89], [9.366, 10.095, 15.162], [5.345, 10.531, 19.718], [0.31, 9.199, 20.21], [2.025, 6.44, 23.442], [4.301, 7.87, 15.986], [9.019, 6.952, 18.175], [9.013, 10.44, 21.855], [7.18, 8.408, 16.378], [7.272, 5.147, 23.823], [5.523, 5.191, 21.86], [5.526, 1.19, 23.441], [7.294, 4.108, 20.193], [5.421, 5.295, 19.775], [3.72, 9.204, 20.182], [3.774, 2.336, 23.867], [0.275, 3.776, 22.342], [8.756, 1.567, 15.112], [0.076, 2.833, 18.419], [2.022, 5.187, 21.859], [9.174, 9.5, 18.173], [3.776, 9.025, 22.338], [2.025, 2.661, 22.05], [5.524, 7.912, 22.056], [2.022, 10.436, 21.854], [0.297, 7.865, 18.4], [8.984, 5.548, 19.729], [0.272, 10.395, 23.807], [0.275, 7.588, 23.867], [6.028, 1.624, 18.765], [0.258, 3.977, 20.214], [0.275, 9.024, 22.337], [1.375, 4.035, 11.865], [7.274, 3.781, 22.344], [9.236, 10.62, 19.789], [7.276, 7.589, 23.87], [3.775, 3.776, 22.341], [3.594, 1.183, 19.557], [0.546, 10.185, 16.157], [0.276, 2.336, 23.866], [9.023, 6.442, 23.445], [5.527, 2.663, 22.055], [10.31, 1.552, 16.784], [7.451, 8.299, 18.314], [5.525, 6.441, 23.445], [9.024, 2.664, 22.053], [0.273, 5.146, 23.812], [8.693, 1.838, 19.061], [7.299, 3.11, 18.349], [3.766, 4.028, 20.224], [2.024, 7.91, 22.052], [4.211, 0.956, 16.645], [7.274, 9.03, 22.341], [8.316, 5.596, 15.439], [3.887, 6.455, 19.447], [3.025, 4.894, 13.802], [0.552, 1.233, 19.585], [8.738, 2.284, 11.222], [1.133, 6.88, 13.343], [8.884, 7.677, 15.218], [7.705, 9.47, 12.324], [3.989, 2.586, 17.942], [7.783, 3.081, 16.387], [0.259, 8.164, 16.328], [4.554, 6.163, 14.616], [5.479, 9.947, 15.872], [10.407, 1.922, 13.953], [8.031, 3.193, 13.99], [5.888, 2.577, 13.377], [3.556, 8.019, 17.956], [1.771, 9.514, 17.994]]}, "notes_on_the_results": {"known_limit": "Where our DFT code holds a lanthanide's 4f shell in the core, it uses pslibrary's PAW files with an added f projector. That projector was set by agreement with VASP, so a repeat in VASP isn't wholly independent. "}, "run_times": ["melt and quench of 2 cells with the learned potential PET-MAD, 64 runs (162 atoms): 2,609 to 7,715 s each on 4 vCPUs (AMD EPYC, Intel Xeon).", "r²SCAN relaxation in our DFT code, 124 runs (162 atoms): 99 to 851 s each on 16 vCPUs (AMD EPYC, Intel Xeon).", "HSE06 single point in our DFT code, 4 runs (162 atoms): 441 to 795 s each on 16 vCPUs (AMD EPYC, Intel Xeon)."]}